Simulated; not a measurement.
{"formula": "Tl2Cr2TeS6", "space_group": "C2/m", "property": "orbital make-up of the electronic states", "method": {"name": "r²SCAN, with Löwdin's projections of the states", "program": "our DFT code", "known_error": "In our tests on 61 crystals, our DFT code and VASP agreed within 0.05 eV on a centre and 1 point on a share nine times in ten, but another choice of orbitals often changes a share by 10 to 60% of itself, and typically moves a centre by 0.1 eV, or by 0.3 for an early metal's d and 0.7 for a metal's p."}, "notes": ["Our DFT code projects the states on free atoms' orbitals, made orthogonal by Löwdin's method, and our own script averages over energy, so counts and shares are approximate.", "A shell's centre is the mean energy of the middle 80% of its filled states, over all its element's atoms, and its marks are the means around their 10% and 90% points. Its count includes its share of the bonds, so a formally empty shell has one too.", "Energies are from the valence-band top, and states are counted down to −17 eV. A shell may have gaps between its marks, so its centre is a mean and needn't be a level. Weight in a distant band can pull a mark far out, and the centre too.", "The shares of the highest filled and the lowest empty state are means over any states that are degenerate with them. Those within 0.3 eV can differ, since a flatter band nearby can outweigh that state.", "The rest of the states lies in shells that aren't named, such as most elements' outer s, or in no orbital, as between the atoms. Most metals' empty p shells aren't projected on, so their neighbours' counts and shares take in part of that weight.", "These states are calculated without spin–orbit coupling, which would split Te 5p and Tl 6p.", "The remaining notes are on the crystal's structure and ground state.", "r²SCAN can choose the wrong magnetic order, or give one to a crystal that really has none."], "caution": "The crystal's structure or ground state is in some doubt; see the notes after the results.", "structure": {"cell": {"a": 6.316, "b": 10.958, "c": 7.759, "beta": 104.65}, "sites": [["Tl", "4g", 0, 0.1603, 0], ["Cr", "4h", 0, 0.3328, 0.5], ["Te", "2c", 0, 0, 0.5], ["S", "4i", 0.3032, 0, 0.3188], ["S", "8j", 0.2352, 0.1781, 0.6813]], "relaxed_in": "r²SCAN", "starting_structure": "a calculated one from the Alexandria database"}, "values": {"filled_shells": {"Tl 6s": {"electrons_per_atom": 1.8, "centre_eV": -5.44, "lower_mark_eV": -7.1, "upper_mark_eV": -2.1}, "Tl 6p": {"electrons_per_atom": 0.9, "centre_eV": null, "lower_mark_eV": null, "upper_mark_eV": -1.7}, "Cr 3d": {"electrons_per_atom": 4.7, "centre_eV": -2.78, "lower_mark_eV": -5.7, "upper_mark_eV": -1.5}, "Te 5s": {"electrons_per_atom": 1.9, "centre_eV": -11.82, "lower_mark_eV": -15.6, "upper_mark_eV": -1.9}, "Te 5p": {"electrons_per_atom": 2.9, "centre_eV": null, "lower_mark_eV": null, "upper_mark_eV": -3.3}, "S 3p": {"electrons_per_atom": 4.6, "centre_eV": -3.48, "lower_mark_eV": -6.0, "upper_mark_eV": -1.5}}, "shares_within_0.3_eV_of_the_valence_band_top_percent": {"S 3p": 60, "Cr 3d": 20, "Te 5s": 9, "Tl 6p": 6, "Tl 6s": 3, "the rest": 3}, "shares_within_0.3_eV_of_the_conduction_band_bottom_percent": {"Cr 3d": 38, "Tl 6p": 27, "S 3p": 16, "Te 5p": 6, "the rest": 12}, "shares_of_the_highest_filled_state_percent": {"S 3p": 66, "Cr 3d": 18, "Te 5s": 8, "Tl 6p": 3, "Tl 6s": 3, "the rest": 2}, "shares_of_the_lowest_empty_state_percent": {"Cr 3d": 40, "Tl 6p": 35, "S 3p": 5, "Te 5p": 4, "the rest": 16}, "other_spins_edge_below_the_valence_band_top_eV": 0.7, "other_spins_edge_above_the_conduction_band_bottom_eV": 0.23, "top_and_bottom_have_opposite_spins": false}, "ground_state": {"method": "r²SCAN", "program": "our DFT code", "energy_above_hull_meV_per_atom": 35, "magnetic_order": "ferromagnetic"}, "notes_on_the_results": {"notes": ["Part of Tl 6p lies far down, among the s bands, which pull its lower mark down to −13.8 eV, and can pull its centre too, which comes out at −5.81 eV, so neither is given as a value.", "Part of Te 5p lies far down, among the s bands, which pull its lower mark down to −13.5 eV, and can pull its centre too, which comes out at −6.34 eV, so neither is given as a value.", "The remaining notes are on the crystal's structure and ground state.", "The gap depends on the magnetic order: on the k-points of the final runs in r²SCAN, an order with opposed spins at +2.9 meV per Cr has a gap about 0.4 eV wider than the given order's.", "Without a U, the gap in r²SCAN of a compound with moments on an open d shell can be several times too narrow."]}, "run_times": {"this_property": ["Our DFT code, r²SCAN single point with density of states (11 atoms, 144 k-points, 968-point k-mesh for the density of states, spin-polarised): 78 s on 16 vCPUs (Intel Xeon)."]}}